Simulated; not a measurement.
{"formula": "Ca2NiRhZn", "space_group": "Imm2", "property": "relaxed structure and formation energy", "method": {"name": "r²SCAN", "program": "dft", "known_error": "On alloys and other crystals with few anions or none in our tests, it missed measured formation enthalpies by 0.05 eV per atom and volumes by 1.5% on average. Its competing phases and elements may have used one too. Put on one zero, their energies agreed within 0.13 meV per atom in nine of ten, but about one magnetic run in fifty ended in another state."}, "notes": ["A learned potential took the relaxation's first steps, and DFT finished it. No distortion of lower symmetry was looked for, except any that an order of spins or orbitals brings, so the crystal may be unstable against one.", "The hull is built from a list of measured and predicted phases of these elements, in the same method. Most of those were relaxed by a learned potential and then loosely by DFT, which in a few left the potential's cell as it was.", "In our tests the cohesive energies of 22 transition metals missed by 0.4 eV per atom on average, and a compound carries its elements' errors in proportion.", "The states at the Fermi level are averaged over about 0.1 eV.", "Our list of phases has no other structure of this formula, so none was compared."], "values": {"formation_energy_eV_per_atom": -0.369, "energy_above_hull_meV_per_atom": 0, "cohesive_energy_eV_per_atom": 3.51, "band_gap_eV": 0.0, "states_at_fermi_level_per_eV_per_atom": 0.42, "unenhanced_sommerfeld_coefficient_mJ_per_K2_per_mol_of_atoms": 0.99, "density_g_per_cm3": 5.24, "volume_Å3_per_atom": 19.45, "magnetic_order": "none", "dimensions_of_bonding": 3, "is_polar": true, "nearest_neighbours_Å": {"Ni–Zn": 2.48, "Ni–Rh": 2.54, "Ca–Ni": 2.95}, "neighbours": {"Ca": "3 Ni (1 at 2.95 and 2 at 3.01 Å), 3 Rh (2 at 2.96 and 1 at 3.00 Å), 4 Zn (1 at 3.22, 1 at 3.23 and 2 at 3.32 Å) and 5 Ca (1 at 3.49 and 4 at 3.51 Å)", "Ni": "2 Zn at 2.48 Å, 2 Rh at 2.54 and 2.88 Å and 6 Ca (2 at 2.95 and 4 at 3.01 Å)", "Rh": "2 Ni at 2.54 and 2.88 Å, 2 Zn at 2.55 Å and 6 Ca (4 at 2.96 and 2 at 3.00 Å)", "Zn": "2 Ni at 2.48 Å, 2 Rh at 2.55 Å and 8 Ca (2 at 3.22, 2 at 3.23 and 4 at 3.32 Å) [icosahedron]"}, "lowest_mixture_of_other_formulas": [{"formula": "Ca3Rh2Zn2", "space_group": "Pbcm", "share_of_atoms": 0.7, "formation_energy_eV_per_atom": -0.463, "structure_is_from": "Alexandria"}, {"formula": "CaNi2", "space_group": "Fd-3m", "share_of_atoms": 0.3, "formation_energy_eV_per_atom": -0.121, "structure_is_from": "the Materials Project"}], "energy_above_that_mixture_meV_per_atom": -8}, "structure": {"cell": {"a": 4.119, "b": 8.709, "c": 5.423}, "sites": [["Ca", "4d", 0, 0.2994, 0], ["Ni", "2a", 0, 0, 0.2561], ["Rh", "2a", 0, 0, 0.7249], ["Zn", "2b", 0, 0.5, 0.502]], "relaxed_in": "r²SCAN", "before_relaxation": {"source": "a calculated one from the Open Quantum Materials Database", "space_group": "Imm2", "cell": {"a": 4.177, "b": 8.731, "c": 5.473}, "sites": [["Ca", "4d", 0, 0.2995, 0], ["Ni", "2a", 0, 0, 0.2589], ["Rh", "2a", 0, 0, 0.727], ["Zn", "2b", 0, 0.5, 0.5031]]}}, "notes_on_the_results": {"notes": ["The formation energy is relative to fcc Ca, ferromagnetic fcc Ni, fcc Rh and hcp Zn.", "The relaxed crystal is itself among the listed phases, one from OQMD.", "No lower state came from starting with parallel or opposed spins."]}, "run_times": {"relaxation_and_ground_state": ["The learned potential PET-OMat, first guess at the structure, which DFT may not use (5 atoms): 10 s on 4 vCPUs (AMD EPYC).", "r²SCAN single point, 10 runs: from 10 s (5 atoms, 320 k-points, light settings) to 36 s (10 atoms, 160 k-points, spin-polarised, light settings) on 4 vCPUs (AMD EPYC), summing to 2.5 min.", "r²SCAN single point, 3 runs (10 atoms, spin-polarised, light settings): from 19 s to 22 s (both of those: 240 k-points) on 16 vCPUs (AMD EPYC), summing to 62 s.", "r²SCAN relaxation (5 atoms, 432 k-points, 5 steps): 18 s on 4 vCPUs (AMD EPYC).", "r²SCAN single point with band energies (5 atoms, 480 k-points, bands at 331 k-points): 30 s on 4 vCPUs (AMD EPYC).", "Together these used 31 vCPU-minutes."]}}